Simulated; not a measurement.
{"formula": "Ba2Ga2Al", "space_group": "C2/m", "property": "relaxed structure and formation energy", "method": {"name": "r²SCAN", "program": "dft", "known_error": "On alloys and other crystals with few anions or none in our tests, it missed measured formation enthalpies by 0.05 eV per atom and volumes by 1.5% on average. Its competing phases and elements may have used any of our builds. Put on one zero, their energies agreed within 0.13 meV per atom in nine of ten, but about one magnetic run in fifty ended in another state."}, "notes": ["A learned potential took the relaxation's first steps, and DFT finished it. No distortion of lower symmetry was looked for, except any that an order of spins or orbitals brings, so the crystal may be unstable against one.", "The hull is built from a list of measured and predicted phases of these elements, in the same method. Most of those were relaxed by a learned potential and then loosely by DFT, which in a few left the potential's cell as it was.", "The states at the Fermi level are averaged over about 0.1 eV.", "A label such as Ba1 counts that element's sites, in the structure's order.", "The formation energy is relative to bcc Ba, α-Ga and fcc Al.", "Our list of phases has no other structure of this formula, so none was compared."], "structure": {"cell": {"a": 11.474, "b": 5.084, "c": 11.496, "beta": 117.38}, "sites": [["Ba", "4i", 0.0885, 0, 0.3803], ["Ba", "4i", 0.3218, 0, 0.8335], ["Ga", "4i", 0.0969, 0, 0.9558], ["Ga", "4i", 0.3975, 0, 0.3909], ["Al", "4i", 0.3631, 0, 0.1481]], "relaxed_in": "r²SCAN", "before_relaxation": {"source": "a calculated one from the Alexandria database", "space_group": "C2/m", "cell": {"a": 11.713, "b": 5.035, "c": 11.782, "beta": 118.75}, "sites": [["Ba", "4i", 0.0882, 0, 0.3849], ["Ba", "4i", 0.3232, 0, 0.8338], ["Ga", "4i", 0.0983, 0, 0.9523], ["Ga", "4i", 0.3923, 0, 0.3883], ["Al", "4i", 0.3649, 0, 0.1478]]}}, "values": {"formation_energy_eV_per_atom": -0.42, "energy_above_hull_meV_per_atom": 53, "cohesive_energy_eV_per_atom": 3.09, "band_gap_eV": 0.0, "states_at_fermi_level_per_eV_per_atom": 0.46, "unenhanced_sommerfeld_coefficient_mJ_per_K2_per_mol_of_atoms": 1.08, "density_g_per_cm3": 4.92, "volume_Å3_per_atom": 29.78, "magnetic_order": "none", "dimensions_of_bonding": 3, "is_polar": false, "nearest_neighbours_Å": {"Ga–Ga": 2.53, "Ga–Al": 2.63, "Ba–Ga": 3.33}, "neighbours": {"Ba1": "6 Ga at 3.40 to 3.61 Å, 2 Al at 3.73 Å and 6 Ba at 3.99 to 4.29 Å", "Ba2": "7 Ga at 3.33 to 3.78 Å, 4 Al (2 at 3.38, 1 at 3.42 and 1 at 3.52 Å) and 4 Ba (2 at 3.99, 1 at 4.12 and 1 at 4.19 Å)", "Ga1": "3 Al (1 at 2.83 and 2 at 2.93 Å), 1 Ga at 2.84 Å and 6 Ba at 3.33 to 3.78 Å", "Ga2": "1 Ga at 2.53 Å, 1 Al at 2.63 Å (Ga–Ga–Al 132°) and 7 Ba at 3.40 to 3.67 Å", "Al": "4 Ga (1 at 2.63, 1 at 2.83 and 2 at 2.93 Å) and 6 Ba at 3.38 to 3.73 Å"}, "lowest_mixture_of_other_formulas": [{"formula": "Ba3Ga2Al3", "space_group": "P6_3/mmc", "share_of_atoms": 0.533, "formation_energy_eV_per_atom": -0.426, "structure_is_from": "the Materials Project"}, {"formula": "Ba5Ga6", "space_group": "P6_3/mcm", "share_of_atoms": 0.367, "formation_energy_eV_per_atom": -0.515, "structure_is_from": "the Materials Project"}, {"formula": "BaGa2", "space_group": "P6/mmm", "share_of_atoms": 0.1, "formation_energy_eV_per_atom": -0.577, "structure_is_from": "the Materials Project"}], "energy_above_that_mixture_meV_per_atom": 53}, "notes_on_the_results": {"notes": ["No moments survive from a start with parallel spins."]}, "run_times": {"relaxation_and_ground_state": ["The learned potential PET-MAD, first guess at the structure, which DFT may not use (10 atoms): 10 s on 4 vCPUs (Intel Xeon).", "r²SCAN single point, 2 runs (10 atoms): 13 s (120 k-points, light settings) and 28 s (50 k-points, spin-polarised) on 4 vCPUs (AMD EPYC).", "r²SCAN single point, 2 runs (10 atoms): 8 s (120 k-points, spin-polarised, light settings) and 13 s (300 k-points) on 16 vCPUs (AMD EPYC).", "r²SCAN relaxation (10 atoms, 128 k-points, 6 steps): 13 s on 16 vCPUs (AMD EPYC).", "r²SCAN single point with band energies (10 atoms, 192 k-points, bands at 236 k-points): 11 s on 16 vCPUs (AMD EPYC).", "Together these used 15 vCPU-minutes."]}}